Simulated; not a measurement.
{"material": "amorphous SiO₂/largely crystalline HfO₂ with an oxide layer of 75% Al and 25% Y", "family": "dipole layers between amorphous silica and largely crystalline hafnia", "design": {"dopant": "Al", "codopant": "Y", "share": 25}, "added_cations_1e14_per_cm2": {"Al": 5.44, "Y": 1.81}, "method": "Learned potentials made this structure. NEP89 quenched the two films, and PET-MAD relaxed them, and then, with every mass set to 25 u, melted the middle of the stack at 5000 K, held it at 3200 K for 4.5 ps, cooled it to 1400 K in 9 ps and then to 100 K, and relaxed it. r²SCAN at 500 eV (PAW, Γ point, dipole correction) then relaxed it for up to 12 steps, towards 0.12 eV/Å. Atoms tagged 0 stayed where the potentials put them, and those tagged 2 moved as one body. The undoped stacks' and crystalline oxides' values were calculated beforehand in the DFT code, with the same PAW files. A threshold shift is the vacuum step of a blank, which is the same stack with a layer of HfO₂, less this stack's.", "check_against_measurements": "This method missed its check: for six elements, differences between mean shifts were 0.32 V off, where 0.25 was allowed and predicting no change gives 0.44. That supports a large change's direction, and not its size. The other quantities are unchecked. Measured with Al alone, in other stacks: +40 mV for each 10¹⁴/cm² (Suarez-Segovia et al., IEEE Electron Device Letters), and +0.12 V for 0.56 nm of its oxide (Zheng et al., IEEE Transactions on Electron Devices, 2022). Measured with Y alone, in other stacks: −0.14 V for 0.1 nm of its oxide, and −0.22 V for 0.7 nm (Zheng et al., IEEE Transactions on Electron Devices, 2022).", "limits": "There is no silicon channel, gate metal or fixed charge, and the layer was put at the interface by hand. The potentials have no explicit long-range electrostatics. PET-MAD's energies favour large dipoles more than r²SCAN's do, so it probably exaggerates differences between layers. The slab's free faces can set its gap. The melt's height is fixed by an assumed volume for each oxide, which the added thickness mostly repeats.", "note": "This is one small glass. Its step scatters from glass to glass by 0.6 to 1.2 V, depending on the layer, so only the mean of many is a prediction. A state's shares are as the DFT code divides it among the atoms, and another division would give other shares.", "zero_of_the_shifts": "The blank only adds HfO₂ to HfO₂, which should shift nothing, yet its vacuum step lies 0.26 ± 0.05 V from that of the stack with no layer, for an unknown cause. So the zero of these shifts is unsure by about that much, and those from the blank were mostly more negative than the measured ones. This layer's mean shift is negative from the blank and positive from the stack with no layer, so the calculation doesn't show which way it moves a threshold.", "threshold_shift_of_all_cells_V": {"mean": -0.074, "standard_error": 0.081, "cells": 128, "mean_from_the_stack_with_no_layer": 0.19}, "r2SCAN": {"vacuum_step_hafnia_less_silica_eV": -0.727, "slab_gap_eV": 3.617, "highest_filled_state_shares": {"Si": 0.01, "O": 0.93, "Hf": 0.0, "Al": 0.03, "Y": 0.02}, "lowest_empty_state_shares": {"Si": 0.0, "O": 0.46, "Hf": 0.52, "Al": 0.02, "Y": 0.01}, "threshold_shift_V": -1.295, "largest_force_left_eV_per_angstrom": 0.112, "dopants": {"Al": {"effective_coordination_number": 4.17, "oxygen_bond_angstrom": 1.792, "share_of_its_oxygens_on_Si": 0.0, "share_of_its_oxygens_on_Hf": 0.78}, "Y": {"effective_coordination_number": 5.48, "oxygen_bond_angstrom": 2.24, "share_of_its_oxygens_on_Si": 0.42, "share_of_its_oxygens_on_Hf": 0.42}}, "Si_O_Si_bridges": 45, "oxygens_on_one_Si": 6, "O_O_bonds": 0}, "structure_from_the_learned_potentials": {"cell_angstrom": [10.5, 10.5, 29.0], "elements": "Si O O Si O O Si O O O O O O O O O O O Si Si O Si O O O O Si Si O O Si O O Si Si O Si O Si Si O O O O Si Si O O O O O O O Si Si O O O Si Si Si O O Si O O O Si O O O Si O Hf Hf O Hf O O O Hf O O Hf O O O O O O Hf Hf Hf O O O O Hf O Hf Hf O O Hf Hf O O Hf O Hf Hf O Hf O Hf O Hf O O O O O Hf O O Hf O O O Hf O O O O O O O O O O O Hf O Hf O O O Al O O Al Al O O Y O O O Al Al O O Y Al", "tags": "11011001011100100110111101100100010001010000011110010010001101101000101011122212211221222112121122221112122112222112111122112212112121122122111211111111111111111111", "positions_angstrom": [[4.119, 9.877, 11.655], [3.407, 6.706, 9.99], [6.627, 9.704, 5.596], [9.282, 1.744, 12.014], [5.507, 7.349, 14.286], [6.718, 4.893, 7.79], [4.509, 2.993, 8.503], [5.879, 2.939, 9.365], [7.6, 8.615, 7.888], [1.352, 9.86, 13.711], [7.022, 6.278, 12.352], [4.252, 9.804, 10.042], [5.556, 5.339, 5.453], [1.045, 4.351, 6.114], [1.196, 8.112, 10.416], [8.348, 3.036, 8.453], [1.243, 9.675, 5.727], [7.589, 4.609, 10.413], [2.495, 7.466, 11.086], [0.204, 8.68, 6.503], [3.454, 8.414, 12.002], [7.133, 9.914, 12.117], [3.023, 0.538, 11.965], [9.327, 9.363, 10.014], [4.457, 6.346, 7.572], [0.225, 0.881, 12.155], [6.192, 6.026, 13.706], [7.862, 9.688, 6.673], [9.864, 2.401, 6.416], [0.705, 4.786, 10.413], [4.021, 10.445, 8.613], [7.293, 3.114, 6.005], [2.915, 6.08, 5.48], [0.595, 3.224, 10.037], [3.371, 5.82, 8.635], [4.822, 3.277, 6.924], [7.117, 3.914, 9.034], [9.204, 2.335, 13.485], [1.555, 5.878, 6.369], [8.098, 5.949, 11.172], [3.652, 4.265, 9.053], [3.831, 10.454, 5.492], [1.917, 5.953, 7.95], [3.85, 1.557, 8.702], [6.113, 4.17, 6.451], [1.611, 0.942, 11.283], [8.165, 7.001, 9.942], [1.81, 6.412, 12.128], [5.516, 10.201, 12.411], [1.891, 1.73, 6.345], [5.171, 9.845, 7.631], [1.802, 2.471, 10.82], [8.015, 0.734, 7.162], [0.844, 2.901, 6.85], [0.536, 5.305, 11.942], [9.223, 9.119, 5.995], [2.683, 10.059, 7.777], [0.941, 3.118, 8.463], [0.391, 9.265, 9.647], [7.978, 8.559, 9.538], [2.395, 0.167, 6.29], [5.028, 4.875, 13.591], [7.992, 0.763, 11.757], [8.362, 2.306, 6.982], [1.223, 0.107, 9.955], [4.749, 7.971, 5.574], [0.517, 7.113, 6.112], [4.431, 6.442, 5.958], [6.956, 9.116, 10.68], [0.293, 8.938, 8.11], [9.69, 2.646, 10.69], [5.069, 9.499, 6.032], [4.497, 9.08, 17.865], [6.118, 3.324, 18.708], [8.525, 8.798, 15.317], [3.629, 9.164, 21.728], [4.746, 7.416, 22.017], [6.111, 0.413, 23.489], [8.976, 0.245, 15.481], [3.627, 5.669, 21.728], [4.744, 0.415, 22.014], [7.236, 3.518, 16.76], [5.984, 1.84, 15.127], [7.41, 9.158, 23.117], [3.629, 2.167, 21.726], [9.908, 7.404, 19.867], [8.879, 5.662, 21.728], [6.155, 2.159, 21.53], [8.554, 0.409, 23.539], [2.329, 5.036, 18.567], [5.26, 8.099, 16.143], [2.161, 9.163, 23.121], [0.426, 5.796, 19.126], [3.305, 3.916, 23.54], [1.53, 1.99, 15.988], [4.709, 4.002, 19.87], [8.554, 3.907, 23.538], [4.744, 3.917, 22.014], [8.559, 7.41, 23.545], [7.406, 2.158, 23.115], [4.23, 5.69, 18.781], [1.18, 7.299, 17.693], [3.538, 3.582, 15.121], [2.158, 2.165, 23.116], [2.478, 3.546, 16.839], [0.862, 3.915, 23.49], [8.881, 9.158, 21.728], [8.863, 9.136, 19.443], [1.776, 10.004, 18.665], [9.998, 7.41, 22.02], [9.994, 3.91, 22.015], [0.91, 9.154, 21.537], [7.409, 5.659, 23.117], [9.787, 0.363, 19.913], [3.399, 9.226, 19.539], [3.31, 7.417, 23.547], [0.038, 2.124, 19.254], [7.054, 9.245, 18.976], [9.622, 5.565, 17.606], [1.797, 2.172, 18.394], [6.157, 9.156, 21.533], [6.117, 7.41, 23.491], [7.789, 1.481, 16.558], [4.672, 3.777, 17.351], [6.112, 3.913, 23.489], [2.158, 5.665, 23.12], [7.277, 7.556, 16.418], [0.905, 2.159, 21.532], [6.362, 10.126, 16.411], [5.503, 3.742, 15.36], [6.156, 5.66, 21.532], [3.892, 1.127, 16.938], [0.907, 5.659, 21.535], [10.182, 3.998, 19.807], [6.609, 1.406, 18.25], [3.305, 0.416, 23.539], [8.878, 2.158, 21.725], [4.651, 0.2, 19.817], [0.867, 7.41, 23.496], [0.863, 0.415, 23.49], [1.459, 5.005, 15.943], [7.795, 5.615, 16.937], [4.078, 7.352, 19.859], [9.995, 0.409, 22.015], [7.789, 9.159, 13.433], [4.599, 6.429, 16.955], [2.25, 7.324, 15.017], [5.79, 10.291, 18.4], [1.558, 9.842, 16.262], [9.518, 5.886, 11.966], [4.918, 0.501, 15.687], [0.896, 6.679, 16.02], [9.548, 9.16, 17.579], [9.947, 7.473, 15.349], [2.717, 5.329, 14.01], [9.335, 1.981, 17.692], [0.982, 4.359, 13.138], [6.653, 5.296, 18.531], [2.357, 9.078, 14.806], [2.201, 0.773, 17.212], [7.018, 5.262, 14.957], [4.092, 9.548, 15.077], [0.321, 1.041, 14.455], [0.777, 8.992, 17.574]]}, "structure_after_r2SCAN": {"cell_angstrom": [10.5, 10.5, 29.0], "elements": "Si O O Si O O Si O O O O O O O O O O O Si Si O Si O O O O Si Si O O Si O O Si Si O Si O Si Si O O O O Si Si O O O O O O O Si Si O O O Si Si Si O O Si O O O Si O O O Si O Hf Hf O Hf O O O Hf O O Hf O O O O O O Hf Hf Hf O O O O Hf O Hf Hf O O Hf Hf O O Hf O Hf Hf O Hf O Hf O Hf O O O O O Hf O O Hf O O O Hf O O O O O O O O O O O Hf O Hf O O O Al O O Al Al O O Y O O O Al Al O O Y Al", "tags": "11011001011100100110111101100100010001010000011110010010001101101000101011122212211221222112121122221112122112222112111122112212112121122122111211111111111111111111", "positions_angstrom": [[4.018, 9.884, 11.653], [3.398, 6.7, 9.996], [6.627, 9.704, 5.596], [9.166, 1.797, 11.967], [5.272, 7.314, 14.174], [6.718, 4.893, 7.79], [4.509, 2.993, 8.503], [5.882, 2.933, 9.354], [7.6, 8.615, 7.888], [1.061, 9.742, 13.563], [6.845, 6.215, 12.314], [4.166, 9.799, 10.044], [5.556, 5.339, 5.453], [1.045, 4.351, 6.114], [1.202, 8.145, 10.374], [8.348, 3.036, 8.453], [1.243, 9.675, 5.727], [7.569, 4.589, 10.418], [2.46, 7.465, 11.067], [0.204, 8.68, 6.503], [3.395, 8.41, 12.003], [7.022, 9.954, 12.055], [2.901, 0.523, 11.967], [9.282, 9.288, 10.031], [4.457, 6.346, 7.572], [0.111, 0.952, 12.13], [5.943, 5.969, 13.623], [7.862, 9.688, 6.673], [9.864, 2.401, 6.416], [0.579, 4.832, 10.345], [4.021, 10.445, 8.613], [7.293, 3.114, 6.005], [2.915, 6.08, 5.48], [0.534, 3.253, 10.022], [3.371, 5.82, 8.635], [4.822, 3.277, 6.924], [7.117, 3.914, 9.034], [9.03, 2.349, 13.446], [1.555, 5.878, 6.369], [7.965, 5.968, 11.162], [3.652, 4.265, 9.053], [3.831, 10.454, 5.492], [1.917, 5.953, 7.95], [3.85, 1.557, 8.702], [6.113, 4.17, 6.451], [1.503, 0.973, 11.281], [7.968, 7.004, 9.927], [1.715, 6.42, 12.07], [5.415, 10.259, 12.374], [1.891, 1.73, 6.345], [5.171, 9.845, 7.631], [1.732, 2.504, 10.827], [8.015, 0.734, 7.162], [0.844, 2.901, 6.85], [0.398, 5.373, 11.864], [9.223, 9.119, 5.995], [2.683, 10.059, 7.777], [0.941, 3.118, 8.463], [0.342, 9.273, 9.644], [7.901, 8.565, 9.532], [2.395, 0.167, 6.29], [4.761, 4.844, 13.498], [7.9, 0.79, 11.688], [8.362, 2.306, 6.982], [1.106, 0.155, 9.942], [4.749, 7.971, 5.574], [0.517, 7.113, 6.112], [4.431, 6.442, 5.958], [6.855, 9.193, 10.601], [0.293, 8.938, 8.11], [9.619, 2.684, 10.654], [5.069, 9.499, 6.032], [4.137, 8.992, 17.747], [5.765, 3.262, 18.616], [8.237, 8.712, 15.272], [3.178, 9.089, 21.584], [4.296, 7.34, 21.873], [5.661, 0.337, 23.345], [8.631, 0.176, 15.399], [3.177, 5.594, 21.584], [4.294, 0.339, 21.87], [6.902, 3.446, 16.657], [5.652, 1.764, 15.025], [6.959, 9.083, 22.974], [3.178, 2.091, 21.582], [9.495, 7.312, 19.726], [8.429, 5.586, 21.585], [5.705, 2.083, 21.387], [8.104, 0.333, 23.396], [1.976, 4.954, 18.45], [4.95, 8.023, 16.042], [1.711, 9.087, 22.978], [0.066, 5.712, 19.035], [2.854, 3.841, 23.397], [1.234, 1.909, 15.859], [4.323, 3.924, 19.736], [8.103, 3.832, 23.394], [4.293, 3.842, 21.87], [8.108, 7.335, 23.402], [6.956, 2.082, 22.971], [3.873, 5.613, 18.646], [0.85, 7.243, 17.618], [3.245, 3.503, 15.016], [1.708, 2.089, 22.973], [2.169, 3.463, 16.736], [0.412, 3.84, 23.346], [8.43, 9.083, 21.584], [8.472, 9.062, 19.311], [1.396, 9.959, 18.534], [9.548, 7.335, 21.876], [9.544, 3.834, 21.871], [0.459, 9.078, 21.393], [6.959, 5.584, 22.974], [9.377, 0.29, 19.774], [3.012, 9.141, 19.393], [2.86, 7.342, 23.404], [-0.307, 2.041, 19.147], [6.672, 9.193, 18.851], [9.309, 5.475, 17.477], [1.441, 2.109, 18.268], [5.707, 9.081, 21.389], [5.666, 7.335, 23.347], [7.443, 1.408, 16.465], [4.337, 3.72, 17.241], [5.662, 3.838, 23.345], [1.708, 5.59, 22.976], [6.953, 7.474, 16.348], [0.455, 2.083, 21.389], [6.017, 10.054, 16.314], [5.199, 3.667, 15.252], [5.706, 5.585, 21.388], [3.565, 1.034, 16.835], [0.456, 5.583, 21.391], [9.788, 3.914, 19.674], [6.246, 1.341, 18.149], [2.854, 0.341, 23.395], [8.428, 2.082, 21.581], [4.24, 0.128, 19.679], [0.417, 7.334, 23.352], [0.413, 0.339, 23.346], [1.17, 4.929, 15.846], [7.478, 5.525, 16.84], [3.66, 7.265, 19.717], [9.544, 0.334, 21.871], [7.627, 9.13, 13.335], [4.259, 6.35, 16.807], [1.946, 7.258, 14.965], [5.4, 10.24, 18.281], [1.201, 9.781, 16.129], [9.407, 6.01, 11.91], [4.586, 0.426, 15.571], [0.592, 6.584, 15.952], [9.18, 9.083, 17.446], [9.655, 7.4, 15.29], [2.484, 5.291, 13.972], [8.989, 1.921, 17.588], [0.772, 4.386, 13.04], [6.305, 5.225, 18.415], [2.044, 8.993, 14.696], [1.865, 0.703, 17.101], [6.741, 5.198, 14.874], [3.769, 9.472, 14.96], [0.015, 0.9, 14.408], [0.412, 8.925, 17.445]]}, "run_times": ["melt and quench of 2 cells with the learned potential PET-MAD, 64 runs (164 atoms): 2,008 to 5,995 s each on 4 vCPUs (AMD EPYC, Intel Xeon).", "r²SCAN relaxation, 128 runs (164 atoms): 88 to 833 s each on 16 vCPUs (AMD EPYC, Intel Xeon).", "HSE06 single point, 4 runs (164 atoms): 411 to 614 s each on 16 vCPUs (AMD EPYC)."]}